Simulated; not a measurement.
{"formula": "CsCaCl3", "space_group": "Pm-3m", "property": "relaxed structure and ground state", "method": {"name": "LAK", "program": "VASP 6.6.1", "in_general": "The crystal is relaxed with density functional theory in VASP, a plane-wave PAW code, using LAK, a meta-GGA functional, with spin. DFT starts from a learned potential's guess (PET-MAD or PET-OMat) where that lies near the starting structure, and from the starting structure too where the guess goes far. A few collinear magnetic orders are tried wherever a moment survives, and the relaxation keeps the starting symmetry unless such an order lowers it. All this is at 0 K, for perfectly ordered crystals, without zero-point energy, spin–orbit coupling, a Hubbard U or long-range dispersion forces. VASP gives the energies, forces and stresses, and our own optimiser moves the atoms and the cell, with the stress corrected for the finite cutoff."}, "structure": {"cell": {"a": 5.397}, "sites": [["Cs", "1a", 0, 0, 0], ["Ca", "1b", 0.5, 0.5, 0.5], ["Cl", "3c", 0, 0.5, 0.5]], "relaxed_in": "LAK", "starting_structure": "the ideal cubic perovskite, at the Materials Project's calculated volume", "before_relaxation": {"space_group": "Pm-3m", "cell": {"a": 5.418}, "sites": [["Cs", "1a", 0, 0, 0], ["Ca", "1b", 0.5, 0.5, 0.5], ["Cl", "3c", 0, 0.5, 0.5]]}}, "values": {"volume_Å3_per_atom": 31.44, "density_g_per_cm3": 2.95, "formation_energy_eV_per_atom": -2.709, "band_gap_eV": 6.21, "least_direct_gap_eV": 6.43, "magnetic_order": "none"}, "notes_on_the_results": {"notes": ["Relaxed CsCaCl₃: space group Pm-3m, 5 atoms in the primitive cell, 31.44 Å³ per atom, 2.95 g/cm³", "Neighbours: Cs has 12 Cl at 3.82 Å [CsCl₁₂ cuboctahedron]. Ca has 6 Cl at 2.70 Å [CaCl₆ octahedron]. Cl has 2 Ca at 2.70 Å (180° apart) and 4 Cs at 3.82 Å.", "Formation energy: −2.709 eV per atom, from bcc Cs (space group Im-3m), fcc Ca (space group Fm-3m) and Cl₂ molecules.", "Magnetism: no moments survive from a start with parallel spins.", "Band gap (LAK): 6.21 eV, indirect, from R to Γ. The least direct gap is 6.43 eV, at Γ."]}, "run_times": {"this_calculation": ["The learned potential PET-MAD, first guess at the structure, which DFT may not use (5 atoms): 10 s on 4 vCPUs (AMD EPYC).", "VASP, LAK single point, 2 runs (5 atoms): 37 s (32 k-points, spin-polarised, light settings) and 40 s (128 k-points) on 4 vCPUs (AMD EPYC).", "The learned potential PET-OMat, finite-difference Hessian to precondition DFT's relaxation (5 atoms): 13 s on 4 vCPUs (AMD EPYC).", "VASP, LAK relaxation (5 atoms, 32 k-points, 3 steps): 73 s on 4 vCPUs (AMD EPYC).", "VASP, LAK single point with band energies (5 atoms, 54 k-points, bands at 46 k-points): 2.0 min on 4 vCPUs (AMD EPYC).", "Together these used 20 vCPU-minutes."]}}